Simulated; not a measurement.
{"material": "amorphous Ta₂O₅", "defect": "interstitial Al", "method": "These results are calculated by density functional theory, in the hybrid HSE06 unless a key names another functional. The film is modelled by 6 periodic cells, with no surface, which were chosen from 8 for a low energy and a wide gap. First the learned potential PET-MAD-S 1.6 quenched them from the melt at about 70 K/ps, with springs to keep hot anions from pairing. r²SCAN then aged each by keeping whichever of over 100 local disturbances lowered it, and r²SCAN+rVV10 relaxed it to zero stress. Plain r²SCAN then relaxed its atoms once more. Each site is a random hollow of a cell. The film only relaxes about the defect, and isn't melted or annealed with it, so an impurity that was there during growth may be bonded otherwise. The search can move the defect by a bond or more, and to another place at each charge. Our plane-wave PAW DFT code relaxed each charge at fixed volume and spin, first in r²SCAN (500 eV) from distorted starts and from the neighbouring charges' structures, and then in HSE06 (450 eV) from the best of those, at Γ. Spin–orbit coupling and zero-point motion are left out. Charged cells have Kumagai and Oba's correction, and vertical levels that of Gake et al., both in our own code, with the film's dielectric constants from perturbation theory in r²SCAN, at Γ in one to three of its cells.", "known_error": "In our tests, mostly on vacancies, H and main-group guests in oxides and nitrides, a site's thermodynamic level in HSE06 moved by 0.05 eV in VASP at the same structures (root mean square), by 0.2 in a cell four times as large, and by 0.2 with 60% more starts, which moved a mean of six sites by 0.1. Most hardly moved, and a few by 1 eV or more. Those starts moved HSE06's vertical levels by 0.4 eV, and formation energies in both HSE06 and r²SCAN by 0.2, apart from two sites in Si₃N₄. Where we compared them, HSE06's gaps of such cells lay from about 1.5 eV under measured ones (SiO₂ and AlN) to about 1 over (Nb₂O₅), so whether a level near an edge is in a real film's gap isn't settled.", "check_against_measurements": "In HSE06, eleven vertical levels in amorphous oxides were 0.9 eV from measured absorption, photoemission and detrapping energies (root mean square), which misses our bar of 0.6, though an absorption also has the attraction that these leave out. The error in a change was 1.2 eV, against 2.1 for predicting none. HSE06's thermodynamic levels in two silicate glasses failed against redox potentials in melts: under 80% of pairs were in order, and changes were worse than predicting none. A melt compensates each charge and these cells don't, and the errors follow the defect's charge, by about 1 eV for each unit.", "definitions": "A level is the Fermi level at which two relaxed charges are equal in energy, whatever barrier lies between them. A vertical level keeps the atoms of its first charge, and has no attraction between electron and hole. Each method's edges are its own highest filled and lowest empty levels of the same cell with nothing added. They can be tail states, and they and the film's own traps can lie on the miscoordinated atoms that a fast quench leaves. U is the level at which a charge gains an electron less that at which it loses one. It is given only at sites where every carrier is on or beside the defect, and the spin on the Al changes in both steps with no bond between anions made or broken, so its mean needn't be the difference of the mean levels. A carrier counts as spread if under about half of it lies in a sphere of 15 atoms' volume. So small a cell can't hold a shallow, hydrogen-like state. A state with no unpaired electron is spin-restricted. Each method has its own state of each charge, which is the lowest that it found, except that one with a spread carrier has to be 0.7 eV lower to count, and one with a carrier trapped elsewhere 0.5 eV. Charges that weren't tried can be lower, as the film itself can trap further carriers. A bond is any contact within 0.45 Å of the covalent radii's sum that no third atom bridges at over 80°. Formation energies have the Fermi level at the method's own valence edge, and exchange atoms with fcc Al. They leave out what the glass itself gained, where undoing the defect shows a gain. If the Al held all the change, its formal valence would be the charge. An atom's spin or share is that in its Voronoi cell.", "charges_tried": ["+3", "+2", "+1"], "site": "3 of 6", "place_angstrom": [1.31, 3.59, 7.13], "the_host_cells_atoms_by_number_of_bonds_in_r2scan": {"O": {"2": 53, "3": 22}, "Ta": {"5": 11, "6": 16, "7": 3}}, "structure_before_relaxing_made_from_the_r2scan_host": {"lattice_angstrom": [[11.624, -0.407, 0.183], [-0.397, 11.579, -0.076], [0.184, -0.077, 10.814]], "positions_angstrom": {"O1": [2.91, 5.74, 5.23], "O2": [9.47, 3.87, 9.41], "O3": [9.46, 6.57, 5.04], "O4": [4.05, 11.35, 11.11], "O5": [1.87, 8.79, 4.01], "O6": [4.8, 4.68, 3.79], "O7": [8.58, 9.22, 6.25], "O8": [9.9, 10.97, 2.96], "O9": [0.18, 5.49, 5.6], "O10": [2.19, 9.93, 1.69], "O11": [-0.23, 8.32, 6.18], "O12": [9.39, 3.57, 1.46], "O13": [-0.16, 4.14, 3.32], "O14": [2.23, 11.22, 5.72], "O15": [3.24, 1.93, 1.43], "O16": [4.48, 6.99, 6.96], "O17": [4.44, 8.81, 9.88], "O18": [5.48, 8.97, 5.09], "O19": [1.56, 3.87, 1.14], "O20": [4.92, 6.21, 9.63], "O21": [5.24, 0.93, 8.6], "O22": [9.74, 9.31, 0.92], "O23": [8.48, 1.84, 3.33], "O24": [10.16, 2.31, 7.24], "O25": [7.59, 8.34, 3.46], "O26": [4.18, 1.59, 3.75], "O27": [10.09, -0.37, 7.92], "O28": [4.41, 3.44, 9.27], "O29": [1.49, 6.33, 2.96], "O30": [11.2, 1.51, 1.53], "O31": [-0.09, 6.08, 8.19], "O32": [5.13, 4.33, 6.66], "O33": [-0.27, 8.4, 2.58], "O34": [5.94, 2.55, 2.35], "O35": [7.23, 10.84, 2.43], "O36": [6.73, 3.68, 8.77], "O37": [1.76, 13.21, -1.05], "O38": [2.32, 7.27, 9.05], "O39": [6.88, 7.98, 7.79], "O40": [6.9, 8.16, 10.64], "O41": [7.65, 4.67, 3.51], "O42": [7.25, 4.02, 0.59], "O43": [9.58, 0.05, 10.85], "O44": [4.47, 10.83, 3.06], "O45": [11.07, 4.9, 0.4], "O46": [9.02, 6.4, 2.07], "O47": [0.69, 7.58, 11.17], "O48": [9.08, 4.74, 6.98], "O49": [2.39, 8.75, 6.8], "O50": [6.99, 10.84, 4.9], "O51": [8.37, 1.56, 9.04], "O52": [4.29, 4.05, 0.85], "O53": [3.9, 2.04, 6.41], "O54": [9.53, 7.35, 7.84], "O55": [-0.35, 10.74, 5.89], "O56": [5.95, 5.96, 11.87], "O57": [0.88, 0.93, 7.91], "O58": [3.18, -1.08, 8.9], "O59": [7.08, 11.04, 7.51], "O60": [3.07, 7.34, 1.13], "O61": [5.25, 8.53, 2.11], "O62": [0.72, -0.31, 0.19], "O63": [7.61, 5.75, 9.79], "O64": [0.04, 9.92, 8.49], "O65": [0.96, 2.04, 5.49], "O66": [4.92, 9.73, 7.63], "O67": [6.52, 6.42, 5.03], "O68": [2.02, 0.41, 3.39], "O69": [6.92, -0.78, 10.13], "O70": [1.96, 4.55, 9.61], "O71": [7.03, 2.34, 6.74], "O72": [9.84, 0.5, 5.37], "O73": [8.9, 9.35, 9.11], "O74": [9.72, 6.78, 10.38], "O75": [2.49, 3.43, 3.85], "Ta76": [10.29, 7.63, 1.27], "Ta77": [10.3, 11.22, 1.13], "Ta78": [0.98, 6.12, 9.67], "Ta79": [8.75, 0.09, 3.91], "Ta80": [5.81, 4.73, 10.26], "Ta81": [4.82, 5.68, 5.52], "Ta82": [10.14, 9.24, 7.38], "Ta83": [10.43, 6.03, 6.7], "Ta84": [1.26, 9.54, 5.57], "Ta85": [11.37, 3.35, 1.74], "Ta86": [1.44, 5.05, 4.26], "Ta87": [9.15, 4.9, 10.83], "Ta88": [5.32, 2.56, 7.62], "Ta89": [5.12, -0.74, 9.55], "Ta90": [1.64, 8.18, 2.1], "Ta91": [2.95, 3.08, 10.59], "Ta92": [7.98, 7.63, 9.27], "Ta93": [4.91, 7.6, 0.51], "Ta94": [6.03, 9.7, 3.36], "Ta95": [8.53, -0.27, 9.2], "Ta96": [7.65, 3.27, 2.39], "Ta97": [1.54, -0.26, 9.19], "Ta98": [6.67, 9.5, 6.53], "Ta99": [4.18, 3.25, 2.73], "Ta100": [2.67, 1.37, 5.02], "Ta101": [3.47, 0.06, 2.2], "Ta102": [11.16, 0.83, 6.7], "Ta103": [8.04, 6.6, 3.88], "Ta104": [8.47, 3.08, 7.84], "Ta105": [3.69, 8.22, 8.07], "Al106": [1.31, 3.59, 7.13]}}, "gap_in_hse06_ev": 4.79, "gap_in_r2scan_ev": 3.71, "levels": [{"charges": "+3/+2", "above_valence_edge_in_hse06_ev": 4.02, "below_conduction_edge_in_hse06_ev": 0.77, "above_valence_edge_in_r2scan_ev": 3.23, "notes_on_hse06": ["Here a carrier lies mainly on the film's atoms beyond the defect's first neighbours at charge +2, in a trap that the film has anyway or that the defect made."]}, {"charges": "+2/+1", "above_valence_edge_in_hse06_ev": 4.05, "below_conduction_edge_in_hse06_ev": 0.74, "above_valence_edge_in_r2scan_ev": 3.3, "notes_on_hse06": ["Here a carrier lies mainly on the film's atoms beyond the defect's first neighbours at charge +2 and +1, in a trap that the film has anyway or that the defect made."]}], "states_in_hse06": [{"charge": "+3", "unpaired_electrons": 0, "lowest_of_the_charges_tried_at_fermi_levels": "below 4.02 eV", "formation_energy_in_r2scan_ev": -9.77, "correction_included_in_hse06_ev": 0.96, "bonds_of_the_added_Al": "O at 1.75, O at 1.76, O at 1.79, O at 1.83 Å", "unpaired_electrons_tried_in_either_method": [0], "starts": {"HSE06": 2, "r²SCAN": 9}, "largest_force_ev_per_angstrom": 0.015, "relaxed_positions_of_atoms_that_moved_over_0.15_angstrom": {"O13": [0.04, 4.14, 3.09], "O15": [3.32, 1.85, 1.63], "O19": [1.58, 4.07, 0.55], "O22": [9.95, 9.35, 0.85], "O23": [8.6, 1.82, 3.24], "O25": [7.49, 8.29, 3.36], "O26": [4.42, 1.92, 4.47], "O28": [4.38, 3.49, 9.48], "O30": [11.38, 1.55, 1.36], "O33": [-0.36, 8.29, 2.67], "O34": [6.03, 2.45, 2.5], "O37": [1.96, 13.29, -1.2], "O38": [2.33, 6.92, 9.03], "O45": [11.07, 4.88, 0.17], "O52": [4.41, 3.99, 1.07], "O53": [3.42, 2.26, 7.0], "O57": [0.89, 1.13, 8.01], "O61": [5.16, 8.69, 2.05], "O62": [0.86, -0.22, 0.18], "O65": [1.0, 2.05, 5.63], "O68": [2.28, 0.51, 3.47], "O70": [1.59, 4.07, 8.63], "Ta78": [0.98, 5.67, 9.35], "Ta83": [10.33, 6.04, 6.59], "Ta85": [11.4, 3.37, 1.53], "Ta88": [5.36, 2.66, 7.76], "Ta90": [1.56, 8.04, 2.12], "Ta91": [3.22, 2.89, 10.95], "Ta99": [4.33, 3.21, 3.07], "Ta101": [3.48, -0.19, 2.1], "Ta105": [3.6, 8.13, 8.16], "Al106": [2.09, 2.46, 8.13]}}, {"charge": "+2", "unpaired_electrons": 1, "carriers": "some trapped elsewhere in the film", "lowest_of_the_charges_tried_at_fermi_levels": "above 4.02 eV and below 4.05 eV", "formation_energy_in_r2scan_ev": -6.54, "correction_included_in_hse06_ev": 0.6, "bonds_of_the_added_Al": "O at 1.74, O at 1.76, O at 1.79, O at 1.82 Å", "atoms_with_most_spin": [{"atom": "Ta99", "spin": 0.33, "from_the_added_atom_angstrom": 5.7, "bonds": "O at 1.85, O at 1.97, O at 1.97, O at 2.06, O at 2.11, O at 2.17 Å"}, {"atom": "Ta91", "spin": 0.29, "from_the_added_atom_angstrom": 3.1, "bonds": "O at 1.90, O at 1.93, O at 1.93, O at 1.95, O at 2.02 Å"}], "other_minima": [{"uncorrected_energy_over_this_in_hse06_ev": 0.26, "unpaired_electrons": 1}], "unpaired_electrons_tried_in_either_method": [1], "starts": {"HSE06": 2, "r²SCAN": 21}, "largest_force_ev_per_angstrom": 0.028, "relaxed_positions_of_atoms_that_moved_over_0.15_angstrom": {"O1": [2.86, 5.58, 5.39], "O5": [1.79, 8.8, 4.14], "O6": [4.68, 4.83, 3.7], "O8": [9.97, 11.11, 2.9], "O9": [0.04, 5.41, 5.51], "O10": [2.14, 9.79, 1.77], "O13": [0.02, 4.19, 3.02], "O15": [3.34, 1.77, 1.56], "O17": [4.24, 8.77, 9.91], "O19": [1.52, 4.19, 0.39], "O22": [10.0, 9.35, 0.91], "O26": [4.36, 1.91, 4.37], "O28": [4.34, 3.53, 9.39], "O29": [1.62, 6.29, 3.1], "O30": [11.41, 1.58, 1.31], "O31": [-0.2, 6.09, 8.08], "O32": [5.15, 4.18, 6.51], "O33": [-0.36, 8.24, 2.72], "O37": [1.92, 13.33, -1.17], "O38": [2.33, 6.8, 9.02], "O45": [11.02, 4.94, 0.15], "O49": [2.42, 8.63, 7.0], "O52": [4.54, 3.96, 0.95], "O53": [3.44, 2.22, 6.98], "O57": [0.88, 1.13, 8.01], "O58": [3.18, -0.91, 8.87], "O61": [5.18, 8.68, 2.06], "O62": [0.92, -0.23, 0.25], "O65": [0.99, 2.03, 5.64], "O66": [4.91, 9.57, 7.72], "O68": [2.24, 0.48, 3.42], "O70": [1.53, 4.02, 8.5], "O74": [9.6, 6.87, 10.4], "Ta78": [0.98, 5.57, 9.33], "Ta84": [1.32, 9.51, 5.73], "Ta85": [11.37, 3.41, 1.48], "Ta90": [1.56, 8.02, 2.2], "Ta91": [3.2, 2.97, 10.96], "Ta99": [4.22, 3.23, 2.91], "Ta101": [3.5, -0.21, 2.08], "Ta105": [3.71, 7.93, 8.18], "Al106": [2.11, 2.43, 8.11]}}, {"charge": "+1", "unpaired_electrons": 0, "carriers": "some trapped elsewhere in the film", "lowest_of_the_charges_tried_at_fermi_levels": "above 4.05 eV", "formation_energy_in_r2scan_ev": -3.23, "correction_included_in_hse06_ev": 0.34, "bonds_of_the_added_Al": "O at 1.74, O at 1.76, O at 1.80, O at 1.80 Å", "trapped_pairs": [{"what": "a pair of electrons", "mainly_on": [{"atom": "Ta91", "share": 0.29, "from_the_added_atom_angstrom": 3.1, "bonds": "O at 1.93, O at 1.96, O at 1.96, O at 2.00, O at 2.08 Å"}, {"atom": "Ta99", "share": 0.28, "from_the_added_atom_angstrom": 5.8, "bonds": "O at 1.89, O at 2.00, O at 2.04, O at 2.06, O at 2.09, O at 2.14 Å"}]}], "unpaired_electrons_tried_in_either_method": [0, 2], "starts": {"HSE06": 1, "r²SCAN": 32}, "largest_force_ev_per_angstrom": 0.032, "relaxed_positions_of_atoms_that_moved_over_0.15_angstrom": {"O1": [2.83, 5.54, 5.46], "O4": [4.07, 11.15, 11.07], "O5": [1.79, 8.8, 4.17], "O6": [4.59, 4.86, 3.66], "O8": [9.98, 11.15, 2.92], "O9": [0.02, 5.4, 5.5], "O10": [2.15, 9.78, 1.8], "O13": [0.01, 4.24, 2.99], "O15": [3.38, 1.7, 1.54], "O16": [4.58, 6.86, 6.91], "O17": [4.21, 8.77, 9.9], "O19": [1.47, 4.26, 0.32], "O22": [10.01, 9.36, 0.95], "O26": [4.31, 1.89, 4.32], "O28": [4.33, 3.54, 9.37], "O29": [1.65, 6.3, 3.13], "O30": [11.43, 1.6, 1.31], "O31": [-0.22, 6.07, 8.09], "O32": [5.16, 4.14, 6.47], "O33": [-0.36, 8.21, 2.75], "O37": [1.87, 13.33, -1.12], "O38": [2.33, 6.77, 9.01], "O40": [6.77, 8.22, 10.54], "O45": [10.99, 4.98, 0.16], "O47": [0.72, 7.59, 11.33], "O49": [2.43, 8.61, 7.03], "O52": [4.62, 3.96, 0.92], "O53": [3.44, 2.2, 7.0], "O57": [0.89, 1.13, 8.01], "O58": [3.19, -0.86, 8.85], "O61": [5.19, 8.68, 2.06], "O62": [0.92, -0.25, 0.28], "O66": [4.93, 9.54, 7.73], "O68": [2.21, 0.44, 3.42], "O70": [1.51, 4.02, 8.45], "O74": [9.58, 6.89, 10.42], "O75": [2.36, 3.31, 3.88], "Ta78": [0.98, 5.54, 9.33], "Ta84": [1.34, 9.51, 5.77], "Ta85": [11.36, 3.43, 1.46], "Ta90": [1.56, 8.01, 2.22], "Ta91": [3.2, 3.03, 11.03], "Ta101": [3.51, -0.22, 2.1], "Ta105": [3.74, 7.88, 8.18], "Al106": [2.14, 2.42, 8.16]}}]}